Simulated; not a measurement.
{"what": "Decomposition of AlF2I in the gas", "formula": "AlF2I", "about": "The first step by which one uncharged molecule falls into two, in the gas, which competes with atomic layer deposition. Routes of several steps, chains of radicals, reactions between molecules and those on surfaces weren't searched, and any of them can be far faster. The molecule is a precursor, a co-reactant or a possible by-product of a cycle that deposits a conductor, and may never have been made. Formulas show which atoms are joined, and no multiple bonds.", "method": {"program": "The DFT code, in Gaussian basis sets, with all electrons and scalar relativity (X2C), but for the values that are marked as in plane waves.", "search": "The learned potential OrbMol-v2 searched each species' shapes, conformers and spins. It also ranked the breaking of every bond outside a ring, and the usual eliminations, in which an atom or group moves through a ring of up to six to another that then leaves. It sought the saddles of up to six with low products. DFT followed the loss of each ligand from a metal, and what the potential found likeliest of the rest. Retro-ene steps, those that break two bonds of a ring, and most within one alkyl group weren't searched.", "structures": "The lowest few forms of each low spin, and the saddles, were relaxed in PBE0-D3(BJ), which also gave the harmonic vibrations. That used x2c-TZVPPall on C and H, and the energies' basis on other atoms.", "energies": "Single points on those structures, each with a search for lower electronic states, in x2c-TZVPPall (quadruple zeta from K on) with added diffuse functions, and with no counterpoise correction. Open shells are unrestricted, and so is a singlet where that lowers it. Each species has the spin that is lowest in ωB97M-V, which is the main method, and a saddle has the molecule's. ωB97M(2) is a double hybrid, which can fail badly for a partly filled d shell.", "CCSD(T)": "On restricted Hartree–Fock orbitals, in x2c-TZVPPall, plus MP2's change on going to x2c-QZVPPall with added diffuse functions. Hf to Hg instead have cc-pwCVTZ-PP and cc-pwCVQZ-PP, with core potentials. The valence is correlated, with any shells just under it. It isn't extrapolated to a complete basis.", "plane_waves": "Four functionals that are used on metals' surfaces are shown for comparison, and enter no rate. They are PAW single points on the same structures and spins, with 10 Å or more between periodic images, and cutoffs centred on 510 or 570 eV. RPBE has no dispersion, and optB88-vdW is close kin to rev-vdW-DF2, so their agreement shows little.", "thermal_terms": "An ideal gas of rigid rotors with unscaled harmonic vibrations, in one conformer. The entropy of modes under about 100 cm⁻¹ is damped by Grimme's formula. All the methods share these terms, and the spin–orbit shift.", "charges_and_bond_orders": "Intrinsic charges come from the DFT code's own form of intrinsic atomic orbitals, and bond orders are Wiberg–Mayer indices in similar orbitals.", "rates": "A channel with a saddle has transition-state theory's rate, with no tunnelling. One without is a rough ceiling, as no path was calculated: the equilibrium constant, times the rate at which its products would rejoin at every collision of hard spheres 5 Å across. That ceiling and kT/h cap every channel. A barrier to rejoining, a change of spin or the need to line up can make the real rate lower by powers of ten. Each is then slowed to 100 Pa of N2 by Lindemann and Hinshelwood's formula, with strong collisions and harmonic states. They're forward rates alone, and an error of 10 kJ/mol changes one 8-fold at 300 °C. The shared entropies' error can be tenfold too, and isn't in the spread."}, "check_against_measurements": "On 36 measured main-group bond enthalpies (nearly all to H, halogens or alkyls, and none of them to Ga or In), ωB97M-V is off by a mean of 10 kJ/mol (3.1%), and passes the marks that were set beforehand. Those had too few cases like this molecule's fastest channel to check it. Against 5 measured rates of silanes' and aluminium alkyls' eliminations at high pressure, the rates were off by a mean factor of 18.1 in ωB97M-V, 19.8 in PBE0-D3(BJ) and 86.0 in r²SCAN-D4. As free-energy barriers, in ωB97M-V, 8 differences between them of over 0.2 eV (0.68 on average) were 29% off, and 100% had the right sign. So ωB97M-V missed our pass mark (tenfold, with differences under 50% off and 85% right in sign). No transition metal's rate was checked, nor the slowing at low pressure.", "searched": {"starts_of_the_molecule": 20, "channels_ranked_by_the_learned_potential": 4, "saddles_sought": 0, "saddles_that_it_found": 0}, "channels": [{"reaction": "AlF2I → AlF2 + I", "how": "a ligand leaves the metal", "products_less_the_molecule": {"enthalpy_at_298_K_kJ_per_mol": {"ωB97M-V": 332.1, "PBE0-D3(BJ)": 326.9, "r²SCAN-D4": 326.5, "ωB97M(2)": 331.8, "CCSD(T)": 336.8}, "agreement": "They agree on its sign, and span 10 kJ/mol, or 3% of ωB97M-V's.", "the_same_in_plane_waves": {"rev-vdW-DF2": 312.8, "r²SCAN+rVV10": 326.5, "optB88-vdW": 311.5, "RPBE": 297.0}, "spin–orbit_shift_within_those_kJ_per_mol (self-consistent two-component PBE0's)": -32.0, "PBE0-D3(BJ)_entropy_at_298_K_and_1_bar_J_per_mol_K": 127}, "ceiling_on_the_forward_rate_at_300_°C": {"log10_per_s_in_100_Pa_of_N2": {"ωB97M-V": -17.2, "PBE0-D3(BJ)": -16.8, "r²SCAN-D4": -16.8, "ωB97M(2)": -17.2, "CCSD(T)": -17.6}, "in_ωB97M-V": {"at_high_pressure": {"log10_per_s": -13.9, "Arrhenius_energy_kJ_per_mol": 330, "log10_of_the_prefactor_per_s": 16.2}, "log10_of_the_share_of_10_Pa_of_this_reactant_that_this_step_alone_would_split_at_equilibrium": -9.8}}}, {"reaction": "AlF2I → AlFI + F", "how": "a ligand leaves the metal", "products_less_the_molecule": {"enthalpy_at_298_K_kJ_per_mol": {"ωB97M-V": 635.2, "PBE0-D3(BJ)": 607.7, "r²SCAN-D4": 620.7, "ωB97M(2)": 629.2, "CCSD(T)": 639.3}, "agreement": "They agree on its sign, and span 32 kJ/mol, or 5% of ωB97M-V's.", "the_same_in_plane_waves": {"rev-vdW-DF2": 633.2, "r²SCAN+rVV10": 626.4, "optB88-vdW": 630.6, "RPBE": 597.2}, "spin–orbit_shift_within_those_kJ_per_mol (self-consistent two-component PBE0's)": -2.3, "PBE0-D3(BJ)_entropy_at_298_K_and_1_bar_J_per_mol_K": 143}, "ceiling_on_the_forward_rate_at_300_°C": {"log10_per_s_in_100_Pa_of_N2": {"ωB97M-V": -43.4, "PBE0-D3(BJ)": -41.0, "r²SCAN-D4": -42.1, "ωB97M(2)": -42.8, "CCSD(T)": -43.7}, "in_ωB97M-V": {"at_high_pressure": {"log10_per_s": -40.4, "Arrhenius_energy_kJ_per_mol": 634, "log10_of_the_prefactor_per_s": 17.3}, "log10_of_the_share_of_10_Pa_of_this_reactant_that_this_step_alone_would_split_at_equilibrium": -23.2}}}], "these_channels_together": {"conditions": "10 Pa of the vapour in 100 Pa of N2. In ωB97M-V at 300 °C the fastest is AlF2I → AlF2 + I, which has only a ceiling. It's for single molecules, with no oligomer counted.", "fastest_of_them_at_300_°C": "the same in every method", "log10_of_the_ceiling_on_the_forward_rate_per_s": {"100 °C": {"ωB97M-V": -32.9, "PBE0-D3(BJ)": -32.2, "r²SCAN-D4": -32.1, "ωB97M(2)": -32.8, "CCSD(T)": -33.5}, "200 °C": {"ωB97M-V": -23.4, "PBE0-D3(BJ)": -22.8, "r²SCAN-D4": -22.8, "ωB97M(2)": -23.3, "CCSD(T)": -23.8}, "300 °C": {"ωB97M-V": -17.2, "PBE0-D3(BJ)": -16.8, "r²SCAN-D4": -16.8, "ωB97M(2)": -17.2, "CCSD(T)": -17.6}, "400 °C": {"ωB97M-V": -13.0, "PBE0-D3(BJ)": -12.6, "r²SCAN-D4": -12.6, "ωB97M(2)": -13.0, "CCSD(T)": -13.3}}, "spread_across_methods_in_powers_of_ten": {"100 °C": 1.4, "200 °C": 1.1, "300 °C": 0.9, "400 °C": 0.7}, "°C_at_which_the_ceiling_on_the_forward_rate_reaches_0.01_per_s": {"ωB97M-V": "over 800", "PBE0-D3(BJ)": "over 800", "r²SCAN-D4": "over 800", "ωB97M(2)": "over 800", "CCSD(T)": "over 800"}, "°C_at_which_AlF2I → AlF2 + I_alone_would_split_1%_of_10_Pa_of_its_reactant_at_equilibrium": {"ωB97M-V": "over 800", "PBE0-D3(BJ)": "over 800", "r²SCAN-D4": "over 800", "ωB97M(2)": "over 800", "CCSD(T)": "over 800"}}, "species": [{"species": "AlF2I", "spin_in_ωB97M-V": "singlet", "in_PBE0-D3(BJ)": {"ligands": [{"ligand": "F", "count": 2, "distances_Å": {"Al–F": [1.633]}, "summed_bond_order": 0.66, "intrinsic_charge_e": -0.6}, {"ligand": "I", "count": 1, "distances_Å": {"Al–I": [2.428]}, "summed_bond_order": 1.16, "intrinsic_charge_e": -0.17}], "centre's_charge_e": {"intrinsic": 1.37, "Bader": 2.45}, "dipole_moment_D": 1.16, "highest_filled_level_eV": -8.42, "orbital_gap_eV": 6.71, "zero_point_energy_kJ_per_mol": 16.0, "entropy_at_298_K_J_per_mol_K": 319, "atoms_Å": "Al 0.000 0.000 0.000; F 0.767 0.618 1.303; F -1.529 0.485 -0.307; I 1.108 -1.604 -1.448"}}, {"species": "AlF2", "spin_in_ωB97M-V": "doublet", "in_PBE0-D3(BJ)": {"ligands": [{"ligand": "F", "count": 2, "distances_Å": {"Al–F": [1.647]}, "summed_bond_order": 0.69, "intrinsic_charge_e": -0.61}], "centre's_charge_e": {"intrinsic": 1.21, "Bader": 1.78}, "atoms_Å": "Al 0.000 0.000 0.000; F 0.642 1.030 1.113; F -1.525 0.251 -0.568"}}, {"species": "I", "spin_in_ωB97M-V": "doublet"}, {"species": "AlFI", "spin_in_ωB97M-V": "doublet", "in_PBE0-D3(BJ)": {"ligands": [{"ligand": "F", "count": 1, "distances_Å": {"Al–F": [1.65]}, "summed_bond_order": 0.67, "intrinsic_charge_e": -0.6}, {"ligand": "I", "count": 1, "distances_Å": {"Al–I": [2.493]}, "summed_bond_order": 1.18, "intrinsic_charge_e": -0.18}], "centre's_charge_e": {"intrinsic": 0.79, "Bader": 1.6}, "atoms_Å": "Al 0.000 0.000 0.000; F 0.878 1.330 0.428; I -1.705 0.198 -1.808"}}, {"species": "F", "spin_in_ωB97M-V": "doublet"}], "relaxed_again_in_plane_waves": {"method": "From the same search, relaxed in rev-vdW-DF2 with the spin held, and with vibrations by finite differences. Its entropy is harmonic, at 1 bar, with softer modes raised to 50 cm⁻¹.", "species": [{"species": "AlF2I", "in_rev-vdW-DF2": {"spin": "singlet", "entropy_at_298_K_J_per_mol_K": 321, "wavenumbers_cm⁻¹_(imaginary_as_negative)": "140 190 226 350 774 905"}}]}, "run_times": ["search over shapes, conformers and spins, with the learned potential OrbMol-v2, 3 runs (3 to 4 atoms): 9 to 20 s each on 4 vCPUs (AMD EPYC).", "rev-vdW-DF2 relaxations and vibrations in plane waves, in the DFT code (4 atoms): 397 s on 8 vCPUs (AMD EPYC).", "single points in four functionals in plane waves, in the DFT code, 6 runs (1 to 4 atoms): 52 to 297 s each on 8 vCPUs (AMD EPYC).", "PBE0-D3(BJ) relaxations and vibrations, in the DFT code, 5 runs (1 to 4 atoms): 5 to 107 s each on 4 vCPUs (AMD EPYC).", "single points in four functionals, with PBE0's charges and bond orders, in the DFT code, 5 runs (1 to 4 atoms): 7 to 27 s each on 4 vCPUs (AMD EPYC).", "survey of the ways to fall apart, with the learned potential OrbMol-v2 (4 atoms): 29 s on 4 vCPUs (AMD EPYC).", "PBE0 single points without and with spin–orbit coupling, in the DFT code, 5 runs (1 to 4 atoms): 4 to 20 s each on 4 vCPUs (AMD EPYC).", "CCSD(T) in a triple-zeta basis, and MP2 in a quadruple-zeta one, in the DFT code, 2 runs (3 to 4 atoms): 9 to 15 s each on 8 vCPUs (AMD EPYC).", "CCSD(T) in a triple-zeta basis, and MP2 in a quadruple-zeta one, in the DFT code, 3 runs (1 to 3 atoms): 4 to 8 s each on 4 vCPUs (AMD EPYC)."]}